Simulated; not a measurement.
{"formula": "AgGaGeSe4", "space_group": "I-4", "property": "electronic permittivity and Born charges", "method": {"name": "HSE06 perturbation theory, with the ions held, on the structure from r²SCAN+rVV10", "program": "dft", "known_error": "In our tests of HSE06 on 19 crystals without moments, the electronic permittivity was typically 2% from the measured one, and at worst 35% too low."}, "notes": ["The indices and the reflectance, at normal incidence, hold well below the gap and above the vibrations, and the polarisability is by Clausius and Mossotti's relation. A single permittivity is a mean over directions, and the single index and the reflectance follow from the mean electronic permittivity. The principal indices are listed lowest first, and the birefringence is their spread.", "Tensors have x along a and y in the plane of a and b, and a Born tensor is that of the atom at its site's listed position, with a row for each direction of the field.", "The structure's stability wasn't tested in HSE06.", "The remaining notes are on the crystal's structure and ground state.", "r²SCAN+rVV10 puts Cu's and Ag's filled d levels too high, so such a compound's gap is typically 0.6 to 1.1 eV too narrow, and can close."], "caution": "The crystal's structure or ground state is in some doubt; see the notes after the results.", "structure": {"cell": {"a": 5.887, "c": 10.25}, "sites": [["Ag", "2a", 0, 0, 0], ["Ga", "2b", 0, 0, 0.5], ["Ge", "2c", 0, 0.5, 0.25], ["Se", "8g", 0.2343, 0.2349, 0.3615]], "relaxed_in": "r²SCAN+rVV10", "starting_structure": "a calculated one from the Alexandria database"}, "values": {"electronic_permittivity": 6.72, "refractive_index": 2.59, "principal_refractive_indices": [2.585, 2.585, 2.604], "birefringence": 0.018, "reflectance_below_the_gap": 0.196, "electronic_polarisability_Å3_per_formula_unit": 27.8, "electronic_permittivity_tensor": [[6.68, 0, 0], [0, 6.68, 0], [0, 0, 6.78]], "born_charges_e": [{"site": "Ag", "mean": 1.05, "tensor": [[1.15, 0.04, 0], [-0.04, 1.15, 0], [0, 0, 0.85]]}, {"site": "Ga", "mean": 2.72, "tensor": [[2.67, -0.88, 0], [0.88, 2.67, 0], [0, 0, 2.82]]}, {"site": "Ge", "mean": 2.77, "tensor": [[2.7, 0.47, 0], [-0.47, 2.7, 0], [0, 0, 2.9]]}, {"site": "Se", "mean": -1.63, "tensor": [[-1.32, -0.04, -0.04], [-0.23, -1.94, 0.67], [-0.25, 0.69, -1.64]]}]}, "ground_state": {"method": "r²SCAN+rVV10", "program": "dft", "energy_above_hull_meV_per_atom": 8, "magnetic_order": "none"}, "notes_on_the_results": {"notes": ["The remaining notes are on the crystal's structure and ground state.", "The crystal lies 8 meV per atom above another structure of this formula, one from our own calculations in space group I-4 too but with its atoms arranged differently."]}, "run_times": {"this_property": ["HSE06 single point (7 atoms, 3×3×3 k-mesh): 10 s on 16 vCPUs (AMD EPYC).", "HSE06 DFPT permittivity and Born charges with their ground state (7 atoms, 3×3×3 k-mesh, 4×4×4 k-mesh for the field's response in a reduced basis, 8×8×8 k-mesh for the sum of the electric susceptibility, 2×2×2 k-mesh for the exact exchange in that response): 6.0 min on 32 vCPUs (AMD EPYC).", "Together these used 3.2 vCPU-hours."]}}